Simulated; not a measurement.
{"material": "amorphous SiO₂/largely crystalline HfO₂ with an oxide layer of Mg, at 10.9×10¹⁴ cations/cm²", "family": "thinner and thicker dipole layers between amorphous silica and largely crystalline hafnia", "design": {"dopant": "Mg", "codopant": null, "share": 50, "cations": 12}, "added_cations_1e14_per_cm2": {"Mg": 10.88}, "method": "Learned potentials made this structure. NEP89 quenched the two films, and PET-MAD relaxed them, and then, with every mass set to 25 u, melted the middle of the stack at 5000 K, held it at 3200 K for 4.5 ps, cooled it to 1400 K in 9 ps and then to 100 K, and relaxed it. r²SCAN at 500 eV (PAW, Γ point, dipole correction) then relaxed it for up to 12 steps, towards 0.12 eV/Å. Atoms tagged 0 stayed where the potentials put them, and those tagged 2 moved as one body. The undoped stacks' and crystalline oxides' values were calculated beforehand in the DFT code, with the same PAW files. A threshold shift is the vacuum step of a blank, which is the same stack with a layer of HfO₂, less this stack's. The blank's layer has as many cations as this one. What HSE06 adds to the blank is taken from a blank with eight. No cell was tested for whether bonds still join the silica to the hafnia.", "check_against_measurements": "At this dose the method failed its check. With La, Al and Y, mean shifts from the blank were 0.37 V off, where predicting no shift gives 0.29, though the three came out in the measured order. From the stack with no layer, which wasn't the check's zero, they were 0.20 V off. The measured values were interpolated or scaled from other doses, and the other elements and quantities are unchecked at this one. Measured with Mg alone, in other stacks: −0.2 V (Ritzenthaler et al., ICICDT 2015) and −0.5 V (Sato et al., VLSI Symposium 2008), both at unknown doses.", "limits": "There is no silicon channel, gate metal or fixed charge, and the layer was put at the interface by hand. The potentials have no explicit long-range electrostatics. PET-MAD's energies favour large dipoles more than r²SCAN's do, so it probably exaggerates differences between layers. The slab's free faces can set its gap. The melt's height is fixed by an assumed volume for each oxide, which the added thickness mostly repeats.", "note": "This is one small glass. Its step scatters from glass to glass by 0.6 to 1.2 V, depending on the layer, so only the mean of many is a prediction. A state's shares are as the DFT code divides it among the atoms, and another division would give other shares.", "zero_of_the_shifts": "The blank only adds HfO₂ to HfO₂, which should shift nothing, yet its vacuum step lies 0.41 ± 0.05 V from that of the stack with no layer, for an unknown cause. So the zero of these shifts is unsure by about that much, and those from the blank were mostly more negative than the measured ones.", "threshold_shift_of_all_cells_V": {"mean": -0.498, "standard_error": 0.091, "cells": 128, "mean_from_the_stack_with_no_layer": -0.088}, "r2SCAN": {"vacuum_step_hafnia_less_silica_eV": -1.035, "slab_gap_eV": 4.588, "highest_filled_state_shares": {"O": 0.95, "Si": 0.0, "Hf": 0.04, "Mg": 0.0}, "lowest_empty_state_shares": {"O": 0.41, "Si": 0.0, "Hf": 0.59, "Mg": 0.0}, "threshold_shift_V": -0.692, "largest_force_left_eV_per_angstrom": 0.29, "dopants": {"Mg": {"effective_coordination_number": 3.94, "oxygen_bond_angstrom": 1.995, "share_of_its_oxygens_on_Si": 0.67, "share_of_its_oxygens_on_Hf": 0.4}}, "Si_O_Si_bridges": 37, "oxygens_on_one_Si": 22, "O_O_bonds": 0}, "structure_from_the_learned_potentials": {"cell_angstrom": [10.5, 10.5, 29.0], "elements": "O O O Si O Si Si Si Si O O O Si O O Si O O Si O Si O O Si O Si O Si O Si O O O O O Si O O Si O Si O O O O O O Si O O O O O O O Si O Si Si Si Si O Si O O O O O Si O O O O Hf O Hf Hf O O O O O O O O O Hf Hf O O O Hf O Hf O O O O Hf O Hf O O O Hf O Hf Hf O O O O Hf Hf Hf O Hf Hf O Hf O O O Hf Hf Hf O O O Hf O Hf O O O O O O O O Hf O O O Mg O Mg Mg Mg Mg O O Mg O O O Mg O O O O Mg Mg Mg O O Mg Mg", "tags": "101001111001011111000011000010001111110101010010000100011110101101010100221221221222211121211122222122112111212212211112111122121221112121111222111111111111111111111111", "positions_angstrom": [[5.356, 5.146, 15.254], [8.64, 5.703, 7.698], [2.133, 9.801, 9.339], [5.654, 4.928, 6.889], [6.681, 10.021, 8.998], [6.135, 1.017, 9.279], [4.007, 1.8, 15.202], [2.302, 7.362, 15.015], [1.782, 4.893, 9.451], [6.353, 4.644, 8.335], [8.553, 8.902, 7.58], [0.783, 9.394, 12.502], [1.719, 0.686, 8.679], [9.524, 2.323, 11.259], [6.177, 6.662, 11.888], [9.18, 3.292, 16.081], [4.834, 0.756, 10.252], [1.329, 2.09, 12.443], [2.967, 1.622, 6.11], [2.766, 3.223, 5.799], [8.082, 9.222, 9.078], [2.188, 3.916, 8.168], [7.6, 7.887, 9.98], [0.652, 2.54, 11.052], [8.873, 7.211, 5.551], [7.969, 4.474, 8.545], [9.904, 9.843, 5.539], [2.728, 4.519, 6.753], [2.703, 7.882, 13.463], [0.227, 0.651, 6.08], [0.451, 7.987, 6.921], [4.494, 1.259, 5.617], [7.31, 3.45, 12.38], [9.162, 9.95, 9.979], [8.291, 4.352, 10.101], [2.724, 8.326, 9.552], [1.279, 1.616, 9.896], [6.06, 9.352, 11.666], [8.563, 2.838, 6.157], [8.713, 1.73, 16.215], [8.208, 5.837, 6.128], [7.092, 1.987, 10.182], [2.876, 1.287, 7.704], [3.71, 10.098, 12.33], [8.455, 3.114, 7.771], [5.592, 3.574, 6.023], [3.949, 9.976, 17.984], [9.53, 8.482, 6.367], [0.432, 0.506, 7.696], [6.58, 5.996, 6.08], [1.726, 0.815, 5.418], [3.126, 5.445, 10.082], [4.114, 5.325, 7.014], [0.811, 6.047, 8.707], [7.326, 1.817, 5.742], [6.952, 7.999, 11.462], [1.918, 7.712, 10.825], [4.63, 9.839, 11.062], [7.809, 7.987, 14.246], [1.43, 6.865, 7.455], [8.071, 3.018, 11.03], [1.761, 5.754, 6.304], [1.4, 7.886, 12.361], [0.892, 4.067, 10.55], [8.563, 4.352, 5.472], [8.788, 8.945, 15.121], [5.712, 1.647, 7.856], [4.242, 8.565, 10.094], [5.797, 2.002, 6.285], [0.991, 8.175, 15.538], [2.737, 7.598, 8.085], [9.898, 2.016, 5.776], [8.242, 3.077, 21.768], [9.716, 10.076, 23.153], [0.689, 0.692, 14.791], [9.718, 3.076, 23.153], [1.879, 8.326, 22.05], [9.561, 8.381, 19.725], [0.512, 4.824, 23.521], [2.992, 6.576, 21.765], [6.83, 2.961, 17.943], [5.713, 6.578, 21.571], [8.571, 1.327, 23.582], [3.32, 4.826, 23.579], [8.24, 6.579, 21.769], [4.326, 8.213, 19.689], [5.563, 3.02, 19.536], [10.463, 9.815, 15.9], [0.511, 8.326, 23.524], [6.839, 8.291, 19.916], [5.712, 10.076, 21.572], [5.385, 10.021, 19.456], [4.384, 4.587, 19.352], [0.232, 6.583, 19.449], [0.465, 3.075, 21.565], [5.76, 1.325, 23.528], [2.994, 3.076, 21.765], [8.571, 8.328, 23.582], [4.466, 3.075, 23.155], [4.318, 1.425, 19.533], [7.129, 1.327, 22.057], [3.318, 1.327, 23.578], [4.218, 2.084, 16.816], [10.15, 3.78, 14.887], [7.13, 4.827, 22.055], [6.803, 9.997, 17.962], [5.402, 6.449, 19.427], [0.238, 10.099, 19.415], [0.463, 10.075, 21.566], [6.882, 4.864, 19.854], [0.463, 6.576, 21.566], [8.572, 4.828, 23.581], [8.086, 8.297, 18.338], [7.127, 8.327, 22.058], [1.881, 4.824, 22.05], [1.59, 1.251, 19.876], [2.939, 8.178, 18.129], [2.843, 1.248, 18.129], [9.569, 4.837, 19.681], [4.463, 10.075, 23.156], [4.123, 6.537, 17.833], [3.537, 0.321, 14.801], [1.572, 4.866, 19.946], [8.168, 4.96, 18.188], [1.88, 1.326, 22.049], [9.716, 6.576, 23.153], [9.257, 6.652, 17.893], [5.76, 4.825, 23.526], [1.558, 6.632, 17.983], [4.463, 6.574, 23.156], [5.715, 3.075, 21.571], [8.016, 1.164, 18.094], [6.734, 6.659, 17.82], [6.868, 1.245, 19.905], [3.318, 8.326, 23.577], [1.369, 10.217, 17.657], [0.511, 1.327, 23.521], [5.469, 2.22, 14.581], [1.625, 8.463, 19.813], [9.599, 1.418, 19.306], [0.396, 3.184, 19.389], [2.991, 10.076, 21.766], [8.24, 10.077, 21.769], [5.759, 8.326, 23.53], [6.092, 3.488, 16.032], [7.918, 4.326, 16.135], [5.531, 2.79, 12.728], [4.568, 5.705, 11.201], [1.041, 2.568, 14.31], [2.039, 0.295, 13.188], [3.583, 7.99, 15.838], [0.407, 6.753, 12.828], [4.396, 9.161, 14.15], [9.318, 9.907, 17.712], [2.91, 2.894, 14.693], [1.908, 3.085, 18.029], [2.737, 4.976, 18.276], [4.706, 4.511, 12.69], [2.131, 5.777, 14.994], [8.188, 6.404, 14.239], [9.74, 3.598, 17.611], [3.645, 4.68, 14.345], [5.326, 6.863, 16.154], [10.111, 5.745, 14.227], [8.116, 8.426, 12.609], [6.215, 8.153, 14.655], [9.552, 9.598, 11.755], [6.497, 5.382, 13.476]]}, "structure_after_r2SCAN": {"cell_angstrom": [10.5, 10.5, 29.0], "elements": "O O O Si O Si Si Si Si O O O Si O O Si O O Si O Si O O Si O Si O Si O Si O O O O O Si O O Si O Si O O O O O O Si O O O O O O O Si O Si Si Si Si O Si O O O O O Si O O O O Hf O Hf Hf O O O O O O O O O Hf Hf O O O Hf O Hf O O O O Hf O Hf O O O Hf O Hf Hf O O O O Hf Hf Hf O Hf Hf O Hf O O O Hf Hf Hf O O O Hf O Hf O O O O O O O O Hf O O O Mg O Mg Mg Mg Mg O O Mg O O O Mg O O O O Mg Mg Mg O O Mg Mg", "tags": "101001111001011111000011000010001111110101010010000100011110101101010100221221221222211121211122222122112111212212211112111122121221112121111222111111111111111111111111", "positions_angstrom": [[5.604, 4.605, 14.663], [8.64, 5.703, 7.698], [2.184, 9.828, 9.332], [5.654, 4.928, 6.889], [6.681, 10.021, 8.998], [6.114, 0.994, 9.279], [4.43, 1.427, 14.799], [2.524, 6.74, 14.578], [1.789, 4.909, 9.444], [6.353, 4.644, 8.335], [8.553, 8.902, 7.58], [0.77, 9.061, 12.732], [1.719, 0.686, 8.679], [9.625, 2.235, 10.994], [6.221, 6.446, 11.645], [9.331, 2.749, 15.415], [4.906, 0.702, 10.389], [1.354, 1.96, 12.361], [2.967, 1.622, 6.11], [2.766, 3.223, 5.799], [8.082, 9.222, 9.078], [2.188, 3.916, 8.168], [7.6, 7.841, 9.873], [0.732, 2.527, 11.008], [8.873, 7.211, 5.551], [7.969, 4.474, 8.545], [9.904, 9.843, 5.539], [2.728, 4.519, 6.753], [2.814, 7.334, 13.033], [0.227, 0.651, 6.08], [0.451, 7.987, 6.921], [4.494, 1.259, 5.617], [7.586, 3.251, 12.387], [9.17, 9.904, 10.002], [8.289, 4.337, 10.095], [2.689, 8.319, 9.533], [1.414, 1.68, 9.846], [6.073, 9.17, 11.668], [8.563, 2.838, 6.157], [8.703, 1.259, 15.401], [8.208, 5.837, 6.128], [7.037, 1.982, 10.225], [2.876, 1.287, 7.704], [3.754, 9.949, 12.414], [8.455, 3.114, 7.771], [5.592, 3.574, 6.023], [4.426, 9.386, 17.335], [9.53, 8.482, 6.367], [0.432, 0.506, 7.696], [6.58, 5.996, 6.08], [1.726, 0.815, 5.418], [3.106, 5.566, 10.032], [4.114, 5.325, 7.014], [0.811, 6.047, 8.707], [7.326, 1.817, 5.742], [6.958, 7.83, 11.359], [1.661, 7.794, 10.659], [4.654, 9.72, 11.118], [7.904, 7.576, 14.04], [1.43, 6.865, 7.455], [8.204, 2.946, 10.957], [1.761, 5.754, 6.304], [1.387, 7.567, 12.242], [0.961, 4.076, 10.579], [8.563, 4.352, 5.472], [8.939, 8.283, 15.074], [5.712, 1.647, 7.856], [4.19, 8.519, 10.118], [5.797, 2.002, 6.285], [1.165, 7.486, 15.06], [2.737, 7.598, 8.085], [9.898, 2.016, 5.776], [8.656, 2.521, 21.063], [10.13, 9.52, 22.447], [1.032, 0.459, 14.672], [10.131, 2.52, 22.447], [2.292, 7.77, 21.344], [9.972, 7.849, 18.917], [0.925, 4.268, 22.815], [3.405, 6.02, 21.06], [7.234, 2.503, 17.349], [6.126, 6.022, 20.866], [8.984, 0.772, 22.876], [3.733, 4.27, 22.874], [8.654, 6.024, 21.064], [4.746, 7.68, 19.082], [5.875, 2.464, 18.83], [10.865, 9.275, 15.349], [0.925, 7.771, 22.818], [7.287, 7.763, 19.165], [6.125, 9.521, 20.866], [5.857, 9.476, 18.765], [4.77, 4.072, 18.737], [0.61, 6.024, 18.737], [0.879, 2.52, 20.859], [6.173, 0.77, 22.823], [3.407, 2.521, 21.059], [8.985, 7.773, 22.876], [4.879, 2.519, 22.45], [4.698, 0.844, 18.81], [7.542, 0.772, 21.351], [3.732, 0.771, 22.873], [4.751, 1.954, 16.345], [10.362, 3.416, 14.375], [7.544, 4.271, 21.35], [7.261, 9.549, 17.27], [5.815, 5.935, 18.768], [0.649, 9.567, 18.747], [0.876, 9.519, 20.86], [7.278, 4.358, 19.204], [0.877, 6.021, 20.861], [8.986, 4.273, 22.875], [8.509, 7.798, 17.499], [7.54, 7.772, 21.353], [2.294, 4.269, 21.344], [2.046, 0.675, 19.107], [3.318, 7.655, 17.574], [3.293, 0.637, 17.325], [9.995, 4.252, 18.95], [4.876, 9.52, 22.45], [4.491, 5.992, 17.232], [3.78, -0.027, 15.072], [1.981, 4.26, 19.231], [8.511, 4.42, 17.562], [2.293, 0.771, 21.344], [10.13, 6.021, 22.447], [9.648, 6.07, 17.188], [6.174, 4.27, 22.82], [1.96, 6.071, 17.324], [4.877, 6.019, 22.45], [6.128, 2.52, 20.866], [8.454, 0.74, 17.455], [7.113, 6.128, 17.134], [7.26, 0.722, 19.218], [3.732, 7.77, 22.872], [1.831, 9.465, 17.006], [0.924, 0.771, 22.815], [5.81, 1.59, 13.976], [2.014, 7.88, 19.193], [10.005, 0.872, 18.772], [0.795, 2.594, 18.67], [3.404, 9.521, 21.06], [8.653, 9.522, 21.063], [6.172, 7.77, 22.825], [6.445, 2.966, 15.442], [8.195, 3.908, 15.534], [5.803, 2.283, 12.144], [4.787, 5.408, 10.776], [1.45, 2.397, 14.306], [2.016, 0.178, 12.944], [3.767, 7.472, 15.359], [0.32, 6.444, 12.513], [4.584, 8.888, 14.15], [9.785, 9.548, 17.074], [3.342, 2.387, 14.106], [2.216, 2.471, 17.202], [3.15, 4.401, 17.579], [4.973, 4.006, 12.032], [2.487, 5.151, 14.518], [8.2, 6.005, 13.847], [9.925, 2.79, 16.972], [3.957, 4.186, 13.687], [5.616, 6.281, 15.621], [10.048, 5.34, 13.864], [8.172, 8.184, 12.472], [6.343, 7.811, 14.443], [9.679, 9.161, 11.627], [6.689, 4.931, 13.008]]}, "run_times": ["melt and quench of 2 cells with the learned potential PET-MAD, 64 runs (168 atoms): 2,048 to 5,435 s each on 4 vCPUs (AMD EPYC, Intel Xeon).", "r²SCAN relaxation, 128 runs (168 atoms): 111 to 1,016 s each on 16 vCPUs (AMD EPYC, Intel Xeon).", "HSE06 single point, 4 runs (168 atoms): 385 to 671 s each on 16 vCPUs (AMD EPYC, Intel Xeon)."]}